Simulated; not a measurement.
{"formula": "CoIn2TeO8", "space_group": "Cmmm", "property": "magnetic moments under pressure", "method": {"name": "r²SCAN+U (U = 2.3 eV on Co), from cells of slightly less and more volume with the shape and atoms relaxed, at 0 K", "program": "dft", "known_error": "In our tests of r²SCAN on three strongly magnetic metals, the net moment's fall with pressure was within 12% of the measured one in two of them, but three times too small in YFe₂, and in 29 crystals whose d ln m/d ln V was 1 or more, another meta-GGA found no magnetic order in half, and typically differed by a factor of two in the rest."}, "notes": ["The values leave out spin–orbit coupling.", "The remaining notes are on the crystal's structure and ground state.", "r²SCAN+U can choose the wrong magnetic order, or give one to a crystal that really has none."], "caution": "Some of these results are doubtful; see the notes after them.", "structure": {"cell": {"a": 6.502, "b": 6.831, "c": 6.328}, "sites": [["Co", "2a", 0, 0, 0], ["In", "4l", 0, 0.5, 0.2456], ["Te", "2d", 0, 0, 0.5], ["O", "4g", 0.2763, 0, 0], ["O", "4h", 0.2918, 0, 0.5], ["O", "8n", 0, 0.1821, 0.2625]], "relaxed_in": "r²SCAN+U (U = 2.3 eV on Co)", "starting_structure": "a guess, made by putting other elements into a known structure and scaling its cell"}, "values": {"log_moment_slope_with_log_volume": 1.28, "hydrostatic_bulk_modulus_GPa": 158}, "ground_state": {"method": "r²SCAN+U", "program": "dft", "energy_above_hull_meV_per_atom": 147, "magnetic_order": "antiferromagnetic", "kind_of_order_is_decided_in_this_method": false}, "notes_on_the_results": {"notes": ["With 2% less and more volume (steps of 0.02 in ln V), and the shape and atoms relaxed, in the same magnetic order, the pressure changes by +3.39 and −2.92 GPa, which is a bulk modulus of 158 GPa. Each 1% of volume changes a by 0.29%, b by 0.48% and c by 0.23%.", "The integral of the spin density's size, which is 0.28 μB per atom, changes by −2.16% when squeezed and by +2.98% when stretched, so d ln m/d ln V is 1.28.", "Its elastic constants didn't settle whether the structure is mechanically stable, and these results are for it with its symmetry kept.", "The remaining notes are on the crystal's structure and ground state.", "The magnetic order is undecided, since the lowest states are too close to rank with confidence.", "The crystal comes out as a metal with its U, which suits insulators: a U favours moments, and an order of charges or orbitals that would open a gap can be missed."]}, "run_times": {"this_property": ["r²SCAN+U relaxation in a fixed cell, 6 runs (24 atoms, 336 k-points, spin-polarised): from 57 s (4 steps) to 84 s (5 steps) on 16 vCPUs (AMD EPYC), summing to 6.5 min."]}}